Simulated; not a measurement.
{"formula": "GeO", "space_group": "Pca2_1", "property": "point defect", "of": {"defect": "interstitial H"}, "method": {"name": "HSE06 supercell at one k-point, with the atoms held where r²SCAN+rVV10 left them after a search in PBEsol, and corrected for its size", "program": "VASP 6.6.1, with our DFT code for the band gap and the permittivities, and pydefect 0.10.1 for the correction", "known_error": "Hydrogen's levels were 0.09 eV from measured ones on average in eight semiconductors."}, "notes": ["Charges from +1 to −1 were calculated, in a supercell of 64 atoms whose images lie 10.5 Å apart. There, at one mean-value k-point, away from Γ, VASP relaxed twelve defect structures with PBEsol, and then, with r²SCAN+rVV10, the best at each charge that the defect held. A relaxation stops, often at its first step in the second functional, once it is predicted to gain under 4 meV more in the first or 8 meV in the second, and that gain is counted. One that runs out of steps may have up to 50 meV left. The size correction (after Kumagai and Oba) uses a static permittivity of 8.1 to 11.7 by axis.", "Only the nearest neighbours are listed, so longer bonds may be left out.", "The remaining notes are on the crystal's structure and ground state.", "The gap in r²SCAN+rVV10 is typically 20 to 30% too narrow, by our tests."], "caution": "Some of these results are doubtful; see the notes after them.", "structure": {"cell": {"a": 5.054, "b": 5.268, "c": 4.739}, "sites": [["Ge", "4a", 0.0372, 0.22, 0], ["O", "4a", 0.1232, 0.0951, 0.369]], "relaxed_in": "r²SCAN+rVV10", "starting_structure": "a guess, made by putting other elements into another crystal's structure, and relaxing or resizing it with learned potentials"}, "values": {"host_band_gap_eV": 2.71, "stable_charges": [1, -1], "transition_levels": [{"charges": "+1/-1", "above_valence_band_eV": 1.32, "below_conduction_band_eV": 1.39}]}, "ground_state": {"method": "r²SCAN+rVV10", "program": "our DFT code", "energy_above_hull_meV_per_atom": 170, "magnetic_order": "none"}, "notes_on_the_results": {"notes": ["VASP then ran HSE06 on four of the defect's structures and on the perfect cell, with the atoms held. Those are the states that were stable in r²SCAN or might become so, and the hybrid hasn't tested any other charge. The valence-band top is the perfect cell's highest level, moved by r²SCAN's step from its k-point to the true top, and the gap of 2.7 eV is HSE06's by our DFT code.", "As the Fermi level rises through the gap, the defect's charge goes from +1 to −1. (+1/−1) lies 1.32 eV above the valence-band top and 1.39 eV below the conduction-band bottom. It takes more than one electron at once (negative U), and there the charge 0 lies 0.39 eV higher.", "Counting from the valence-band top, the study from r²SCAN+rVV10's energies, in the same gap, has (+1/−1) at 1.16 eV.", "At a charge of +1, it has 1 O at 1.00 Å. At a charge of −1, it has 1 Ge at 1.65 Å.", "HSE06 often makes so wide a gap too narrow, by a few tenths of an eV or, in the widest, by over 2 eV, so levels may lie further from one edge or both than is given, and one just inside the true gap may be missed."]}, "run_times": {"this_property": ["Our DFT code, r²SCAN single point, 2 runs (8 atoms): 8 s (96 k-points) and 16 s (300 k-points) on 4 vCPUs (AMD EPYC).", "Our DFT code, r²SCAN single point with band energies, 2 runs (8 atoms, 96 k-points): 10 s (bands at 21 k-points) and 19 s (bands at 114 k-points) on 4 vCPUs (AMD EPYC).", "Our DFT code, HSE06 single point with band energies (8 atoms, 5×5×5 k-mesh, bands at 2 k-points): 34 s on 16 vCPUs (AMD EPYC).", "Our DFT code, r²SCAN single point with band energies (8 atoms, 192 k-points, bands at 4 k-points): 9 s on 4 vCPUs (AMD EPYC).", "Our DFT code, r²SCAN DFPT Γ-point phonons, permittivity and Born charges with their ground state (8 atoms, 108 k-points, further k-points of its own for the field's response): 20 s on 16 vCPUs (AMD EPYC).", "pydefect, finite-size charge corrections, 19 runs: 2 to 3 s each on 4 vCPUs (AMD EPYC), summing to 43 s.", "Its runs, timed or not, include those on the perfect crystal, and the semilocal search for the defect's structures."]}}